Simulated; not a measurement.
{"fragment": "Mo(C2H4)Cl4", "formula": "MoC2H4Cl4", "face": "Mo(110)", "about": "Part of a network of reactions for the thermal atomic layer deposition of Mo on itself. The slab was cut from the crystal at rev-vdW-DF2's lattice (a = 3.149 Å), and is 6.7 Å thick, with its lowest 50% of atoms held. In rev-vdW-DF2's tests of this slab with Cl, CO and an adatom, a finer k-mesh than the energies' moved an energy of adsorption by up to 0.03 eV (1.5%), a wider cell (where the site was the same) by 0.02 eV (0.8%), and more held layers by 0.02 eV (0.9%), where the percentages are of those energies' mean size. ", "method": "Plane-wave PAW DFT. rev-vdW-DF2 made the structures and vibrations, from starts that learned potentials proposed, and r²SCAN+rVV10, optB88-vdW and RPBE are single points on those structures. optB88-vdW is close kin to rev-vdW-DF2, so their agreement shows little, and RPBE has no dispersion, so it binds large fragments too weakly. A star marks what is adsorbed. Each fragment is alone in its cell on a clean face, where a film that grows is crowded and rough. Energies are electronic, with no zero-point energy unless they say so. The slab is Mo64, with its lowest 32 atoms held, in a cell of 1.12 nm² by 25 Å, with a dipole correction. Its k-mesh is 2×2 shifted for structures and 3×3 for energies, which are extrapolated from a Gaussian smearing of 0.2 eV. Each energy had a search for lower electronic states. rev-vdW-DF2's also tested for a magnet, and the other methods have spin only where it found one. Free molecules and solids were relaxed in rev-vdW-DF2 too, in cells and meshes of their own, and each method has one cutoff for them and the slab. Atoms count as bonded within 1.22 times the sum of their covalent radii plus 0.1 Å, and hollows of different stacking aren't told apart. Wavenumbers are with the slab held still, so by the reduced mass the stretch of a bond to one of its atoms is too low, by up to about half where that atom is much the lighter.", "search": "The learned potential PET-MAD relaxed 112 starts, which were made by docking it at random sites. It then tried 96 changes to the lowest. Another learned potential relaxed 144 more starts. DFT relaxed 5 of the proposed structures.", "known_errors": ["Against 9 binding energies of H, O and small molecules on Ru, Rh and Ir, derived from measurements, the mean absolute error was 0.33 eV (29% of the mean size) in rev-vdW-DF2, 0.49 (43%) in r²SCAN+rVV10, 0.33 (29%) in optB88-vdW and 0.29 (25%) in RPBE. In rev-vdW-DF2, all of them were too strong. RPBE's error is mostly that of NH₃ and two alkanes, which it binds too weakly or not at all. In rev-vdW-DF2, 7 differences between them of over 0.2 eV (0.61 on average) were 25% off, and 100% had the right sign. So rev-vdW-DF2 missed our pass mark (0.2 eV and 25%, with differences under 50% off and 85% right in sign). Trends between faces are barely tested. No measured case had a halogen, a precursor or a large ligand, or was on Mo or a compound.", "In all 26 whole reactions that were checked against tabulated enthalpies (of metal halides, carbonyls and RuO₄), all four methods put the way from the gaseous precursor to the film too far uphill, by a mean 1.6 to 1.9 eV a molecule (47% to 57% of the mean size). Their spread doesn't show this error, and how it's shared among the steps is unknown.", "A random 75 early fragments were searched again, about three times as hard and from another seed. In rev-vdW-DF2 that found a state over 0.1 eV lower (3% of a mean formation energy) in 6 of them, by at most 0.8 eV. The larger ones among them had had about 50 to 65 starts on PET-MAD, where later ones have 112."], "first_starts_that_became_something_else_on_PET-MAD": {"Mo(C2H4)Cl* + 3 Cl*": 39, "Mo(C2H4)Cl2* + 2 Cl*": 33, "Mo(C2H4)Cl3* + Cl*": 25, "Mo(C2H4)* + 4 Cl*": 3, "others": 4}, "formation_energy_eV": {"reaction": "Mo(solid) + 2 CH4(g) + 4 HCl(g) → Mo(C2H4)Cl4* + 4 H2(g)", "rev-vdW-DF2": -4.59, "r²SCAN+rVV10": -5.01, "optB88-vdW": -4.84, "RPBE": -1.9, "range": "3.11 eV, 76% of their mean size (0.42 eV without RPBE)", "signs": "agree"}, "in_rev-vdW-DF2": {"bonded": "Mo to 3 Mo; Cl to 3 Mo (×3); Cl to 1 Mo", "bonds_to_the_slab_Å": {"Mo1–Mo(s)": [2.6, 2.71, 2.72], "Cl8–Mo(s)": [2.5, 2.59, 2.95], "Cl9–Mo(s)": [2.57, 2.58, 2.77], "Cl10–Mo(s)": [2.52], "Cl11–Mo(s)": [2.59, 2.64, 2.82]}, "own_bonds_Å": {"Mo1–C2": 2.42, "Mo1–C5": 2.4, "C2–C5": 1.38, "Mo1–Cl8": 2.56, "Mo1–Cl9": 2.68, "Mo1–Cl10": 2.48, "Mo1–Cl11": 2.69}, "bader_charge_e": -1.72, "bader_charges_e": {"Mo1": 0.81, "C2": -0.14, "C5": -0.14, "Cl8": -0.61, "Cl9": -0.6, "Cl10": -0.59, "Cl11": -0.61}, "work_function_eV": {"clean": 4.84, "with_it": 4.26}, "d_band_centre_of_the_bonded_atoms_when_clean_eV": -0.21, "largest_move_of_a_slab_atom_Å": 0.11, "wavenumbers_cm-1": "43 61 94 105 130 132 138 142 150 158 160 181 187 197 207 209 241 248 265 344 532 804 889 895 929 1193 1260 1413 1520 3034 3040 3112 3135", "poses_and_their_eV_above_it_on_the_structures_mesh": [["Mo to 3 Mo; Cl to 3 Mo (×3); Cl to 1 Mo", 0.0], ["Mo to 3 Mo; Cl to 2 Mo (×3); Cl to 3 Mo", 0.37]], "structure_Å": "Mo1 0.00 0.00 2.14; C2 0.79 -0.26 4.42; H3 1.46 -1.13 4.40; H4 1.26 0.70 4.66; C5 -0.57 -0.41 4.44; H6 -1.22 0.43 4.71; H7 -1.04 -1.40 4.43; Cl8 -2.55 0.20 2.11; Cl9 2.67 0.20 2.03; Cl10 -0.14 2.45 2.49; Cl11 0.64 -2.61 2.10; Mo(s) -1.53 -0.85 0.07; Mo(s) 0.26 1.78 0.10; Mo(s) 1.14 -0.85 -0.04; Mo(s) -2.60 1.75 0.03; Mo(s) -4.36 -0.83 0.01; Mo(s) 2.93 1.78 0.03; Mo(s) 3.93 -0.86 0.05; Mo(s) -0.73 -3.38 0.05; Mo(s) 2.09 -3.45 0.06"}, "doubts": ["Some of these results are doubtful; see the notes after them."], "notes_on_the_results": {"doubts": ["In DFT 1 of its 5 starts didn't stay whole, and the lowest of those became Mo(C2H4)Cl2* + 2 Cl*, so this minimum may be a high and short-lived one, whose energy is no guide to how strongly the face binds it."]}, "run_times": ["a search for a fragment's poses with the learned potential PET-MAD (75 atoms): 638 s on 16 vCPUs (AMD EPYC).", "relaxations with a learned potential, and not DFT (75 atoms): 33 s on one shared H100.", "rev-vdW-DF2 relaxation of a slab, 6 runs (64 to 75 atoms): 29 to 443 s each on 16 vCPUs (AMD EPYC, Intel Xeon).", "rev-vdW-DF2 single point on a slab, with a search for lower electronic states, 3 runs (64 to 75 atoms): 20 to 320 s each on 16 vCPUs (AMD EPYC).", "r²SCAN+rVV10 single point on a slab, with a search for lower electronic states, 2 runs (64 to 75 atoms): 166 to 235 s each on 16 vCPUs (AMD EPYC, Intel Xeon).", "optB88-vdW single point on a slab, with a search for lower electronic states, 2 runs (64 to 75 atoms): 41 to 200 s each on 16 vCPUs (AMD EPYC, Intel Xeon).", "RPBE single point on a slab, with a search for lower electronic states, 2 runs (64 to 75 atoms): 45 to 62 s each on 16 vCPUs (AMD EPYC, Intel Xeon).", "rev-vdW-DF2 force constants of an adsorbate by finite differences in the DFT code, 2 runs (75 atoms): 709 to 878 s each on 16 vCPUs (Intel Xeon)."]}